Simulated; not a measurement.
{"material": "amorphous Al₀.₆La₀.₄O₁.₅ on monolayer MoS₂", "family": "amorphous insulators on monolayer channels", "design": {"channel": "MoS2", "host": "Al", "guest": "La", "share": 0.4, "nitrogen": 0}, "what": "one periodic stack of amorphous Al₀.₆La₀.₄O₁.₅ and monolayer MoS₂, with two interfaces", "formula": "Al29La19Mo12H8O76S24", "method": "A stack is periodic, with one perfect trigonal prismatic sheet of 12 formula units between the two faces of a film of the insulator. The film was melted and quenched alone by the learned potential PET-MAD, with every mass set to 25 u, and four hydrogens on each face, which extra anions balance (two H₂O in an oxide). Restraints kept it within 21 Å, the anions apart, and each hydrogen on an anion near its face. That potential, with D3's dispersion, laid the sheet on the film and set the stack's height. Then r²SCAN+rVV10 relaxed its atoms for up to about eight steps at Γ, and r²SCAN at one other k-point lined up the sheet and the film's middle by the potentials at their atoms. The insulator's edges are medians over 6 cells of the glass alone, which PET-MAD quenched and r²SCAN relaxed. They are from PBE0 with 1/ε∞ of exact exchange, in one snapshot of PET-MAD's zero-point and 300 K vibrations. The sheet is cut from the 2H crystal, as r²SCAN+rVV10 relaxes that. Its edges are the free sheet's in HSE06, each moved as spin–orbit coupling moves r²SCAN's. The code is our DFT code, but for the crystal, the spin–orbit shifts and the glass's ε∞, which are VASP's.", "check_against_measurements": {"summary": "This method failed its check, against 20 barriers for holes by photoemission on MoS₂ and WS₂ of one or more layers. A change of insulator was 1.31 eV off (root mean square), where 0.5 was allowed and predicting no change gives 1.28. The values were 1.0 eV off, and the worst, one each of TiO₂ and ZnO, 2.5 eV. Three changes of channel on silica were 0.95 eV off, against 0.57. Six conduction edges by internal photoemission were from 0.4 eV too low to 1.4 eV too high. These figures are from before hydrogen was tethered to the anions in the melt. The channel's gap, which the barrier for electrons subtracts, is unchecked, as are the density, the permittivity and the bonds.", "properties": {}}, "caveats": ["The barriers rest on the dipoles of the film's faces, which the potential and the assumed amount of hydrogen set, and the standard errors leave that out. The potential feels no long-range field, and nothing keeps a film unpolarised. So a stack's barriers are for the film's middle, between faces whose own can differ by 2 eV. An insulator that is grown on a sheet may meet it quite differently, and its screening of the sheet's gap isn't included.", "A stack has a gap if r²SCAN gives it over 0.3 eV at its one k-point. The others are averaged in, and the mean is unsound if they are the majority.", "By our own rule, a cell is partly crystallised if its cations' strongest Bragg peak is over half a perfect crystal's. Glassy ones have 0.15 to 0.4 of it, and some lie between.", "The hybrid's gaps of these glasses can miss those of real films by about 2 eV either way. Silica's is 9.9 eV against a measured 8.9 (Afanas'ev and Stesmans, 2000).", "The quick quench leaves defects in some films, such as molecules of water, or silicon with under four anions."], "against_photoemission": "This very pair wasn't compared. In the check's Al₂O₃ on monolayer MoS₂, the insulator's conduction edge over the channel's valence edge is 0.31 eV above one group's measured value, and the barrier for holes is 0.61 eV below one group's measured value. In the check's Al₂O₃ on multilayer MoS₂, the barrier for holes is within 0.1 eV of the median of 2 series of measurements (whose values span 0.0 eV). In the check's Al₀.₇₁Hf₀.₂₉O₁.₆₅ on multilayer MoS₂, the barrier for holes is 0.25 eV below one group's measured value. This design may miss by another amount.", "this_stack": {"electron_barrier_ev": 3.2, "hole_barrier_ev": 1.038, "r2scan_gap_at_one_k_point_ev": 1.254}, "mean_of_all_stacks": {"electron_barrier_ev": 3.231, "hole_barrier_ev": 1.006, "percent_with_a_gap": 100.0}, "partly_crystallised": false, "strongest_bragg_peak_of_the_cations": 0.182, "closest_pair_across_without_hydrogen": {"atoms": "S–O", "angstrom": 2.83}, "hydrogens_on_no_anion": 0, "oxygens_with_two_or_more_hydrogens": 0, "quench_ps": 15.0, "structure_from_learned_potential": {"lattice_angstrom": [[11.0, 0.0, 0.0], [-5.5, 9.526, 0.0], [0.0, 0.0, 26.301]], "sites_fractional": [["Mo", 0.163, 0.6621, 0.0527], ["S", 0.8312, 0.3293, 0.9938], ["S", 0.8308, 0.3303, 0.1114], ["Mo", 0.3297, 0.996, 0.053], ["S", 0.9975, 0.6617, 0.9929], ["S", 0.9962, 0.6617, 0.1113], ["Mo", 0.1624, 0.1618, 0.0524], ["S", 0.8288, 0.8286, 0.9932], ["S", 0.8291, 0.8291, 0.1103], ["Mo", 0.3285, 0.4949, 0.0537], ["S", 0.9963, 0.1625, 0.9932], ["S", 0.9968, 0.1626, 0.1116], ["Mo", 0.4949, 0.8277, 0.0536], ["S", 0.1644, 0.4959, 0.9937], ["S", 0.1618, 0.4954, 0.1122], ["Mo", 0.4967, 0.3288, 0.0526], ["S", 0.1641, 0.9956, 0.9932], ["S", 0.162, 0.9951, 0.1115], ["Mo", 0.6619, 0.661, 0.0523], ["S", 0.3306, 0.3305, 0.994], ["S", 0.3296, 0.328, 0.1119], ["Mo", 0.8308, 0.9966, 0.0525], ["S", 0.4932, 0.6602, 0.995], ["S", 0.4964, 0.6615, 0.1125], ["Mo", 0.6628, 0.1624, 0.0529], ["S", 0.3304, 0.83, 0.9942], ["S", 0.3285, 0.8293, 0.1123], ["Mo", 0.8308, 0.4964, 0.0521], ["S", 0.496, 0.1625, 0.9939], ["S", 0.4965, 0.1634, 0.112], ["Mo", 0.9966, 0.8279, 0.0518], ["S", 0.6627, 0.4948, 0.9929], ["S", 0.6639, 0.4957, 0.1112], ["Mo", 0.9976, 0.3291, 0.0525], ["S", 0.6617, 0.993, 0.9949], ["S", 0.6639, 0.9962, 0.112], ["Al", 0.6229, 0.7894, 0.3346], ["O", 0.8137, 0.5409, 0.6577], ["O", 0.6723, 0.1389, 0.8918], ["O", 0.8442, 0.325, 0.8055], ["Al", 0.9341, 0.4636, 0.7643], ["O", 0.2939, 0.7527, 0.8756], ["La", 0.7516, 0.3876, 0.8724], ["O", 0.5057, 0.9548, 0.4643], ["O", 0.9985, 0.8382, 0.4104], ["Al", 0.153, 0.3024, 0.4977], ["O", 0.1494, 0.1394, 0.4875], ["La", 0.1144, 0.5562, 0.6592], ["O", 0.4903, 0.0456, 0.561], ["O", 0.0843, 0.4316, 0.3379], ["O", 0.6869, 0.7097, 0.737], ["La", 0.8306, 0.6082, 0.5753], ["O", 0.7078, 0.9159, 0.7998], ["O", 0.2744, 0.6866, 0.5193], ["La", 0.6812, 0.9452, 0.5152], ["O", 0.8671, 0.073, 0.5784], ["Al", 0.3682, 0.6013, 0.5425], ["Al", 0.8348, 0.0639, 0.3931], ["O", 0.3729, 0.8041, 0.7724], ["O", 0.5999, 0.2815, 0.6914], ["O", 0.4648, 0.6565, 0.3651], ["O", 0.3874, 0.8934, 0.2544], ["O", 0.4176, 0.1842, 0.3566], ["La", 0.9617, 0.7845, 0.2944], ["La", 0.857, 0.1495, 0.7517], ["Al", 0.7426, 0.5983, 0.3768], ["Al", 0.0365, 0.5625, 0.3474], ["Al", 0.7846, 0.3607, 0.6541], ["O", 0.1176, 0.5434, 0.7673], ["O", 0.307, 0.5563, 0.8222], ["O", 0.6102, 0.3424, 0.5891], ["O", 0.3493, 0.0471, 0.7472], ["O", 0.11, 0.6304, 0.4073], ["O", 0.2197, 0.9281, 0.5357], ["O", 0.7422, 0.6523, 0.4403], ["O", 0.9303, 0.8474, 0.7993], ["O", 0.1078, 0.0479, 0.5954], ["O", 0.3689, 0.3875, 0.7743], ["O", 0.323, 0.4327, 0.5162], ["Al", 0.3456, 0.4769, 0.6545], ["O", 0.5525, 0.7581, 0.8918], ["La", 0.1943, 0.0726, 0.3944], ["O", 0.098, 0.2753, 0.7655], ["O", 0.4749, 0.1886, 0.4839], ["La", 0.4401, 0.484, 0.8656], ["O", 0.8756, 0.5666, 0.3504], ["Al", 0.7467, 0.7817, 0.8003], ["O", 0.5773, 0.4494, 0.3816], ["O", 0.9207, 0.4143, 0.6021], ["O", 0.9299, 0.856, 0.5155], ["Al", 0.4385, 0.3474, 0.3411], ["O", 0.7446, 0.729, 0.3366], ["O", 0.1475, 0.7883, 0.8046], ["La", 0.2488, 0.9509, 0.6314], ["O", 0.6127, 0.89, 0.608], ["Al", 0.0877, 0.7598, 0.4383], ["Al", 0.8676, 0.8259, 0.4535], ["O", 0.5457, 0.761, 0.2724], ["La", 0.5508, 0.8131, 0.713], ["O", 0.089, 0.7091, 0.5983], ["O", 0.2499, 0.2292, 0.8681], ["O", 0.0147, 0.6597, 0.4945], ["Al", 0.6142, 0.2529, 0.5328], ["Al", 0.2354, 0.6705, 0.8142], ["O", 0.7151, 0.4273, 0.5007], ["Al", 0.5096, 0.3259, 0.6423], ["O", 0.1242, 0.3664, 0.4387], ["Al", 0.7925, 0.9377, 0.6238], ["O", 0.1828, 0.945, 0.3198], ["La", 0.558, 0.0919, 0.3881], ["O", 0.0978, 0.0349, 0.698], ["O", 0.9138, 0.7609, 0.2165], ["O", 0.6146, 0.0609, 0.7547], ["O", 0.2582, 0.9102, 0.4439], ["O", 0.1413, 0.6825, 0.3005], ["O", 0.5605, 0.3498, 0.8308], ["O", 0.5237, 0.6944, 0.5041], ["O", 0.6883, 0.9623, 0.3543], ["O", 0.657, 0.6238, 0.8321], ["O", 0.2787, 0.3436, 0.3552], ["Al", 0.2558, 0.8615, 0.7515], ["La", 0.6064, 0.4671, 0.7548], ["Al", 0.8778, 0.2422, 0.5772], ["O", 0.0232, 0.317, 0.531], ["Al", 0.2807, 0.8607, 0.3084], ["Al", 0.0916, 0.0012, 0.5325], ["La", 0.5342, 0.4598, 0.4716], ["O", 0.453, 0.4289, 0.2804], ["O", 0.3918, 0.872, 0.358], ["O", 0.5007, 0.4719, 0.6606], ["Al", 0.2418, 0.4531, 0.7654], ["O", 0.3234, 0.5609, 0.7086], ["Al", 0.9663, 0.7121, 0.8182], ["O", 0.7345, 0.1837, 0.6305], ["Al", 0.1638, 0.1615, 0.6482], ["Al", 0.154, 0.7372, 0.5374], ["O", 0.3395, 0.5896, 0.6078], ["La", 0.5384, 0.9325, 0.8461], ["Al", 0.3872, 0.0047, 0.4986], ["O", 0.8771, 0.5879, 0.7668], ["O", 0.7499, 0.2088, 0.5258], ["O", 0.819, 0.7924, 0.6188], ["La", 0.3634, 0.7271, 0.4304], ["La", 0.3234, 0.5613, 0.2993], ["O", 0.8017, 0.1997, 0.4122], ["La", 0.9197, 0.3937, 0.4706], ["O", 0.1567, 0.7825, 0.6967], ["O", 0.929, 0.611, 0.8716], ["O", 0.0068, 0.1322, 0.3697], ["O", 0.8122, 0.9472, 0.4428], ["Al", 0.1123, 0.3153, 0.3758], ["O", 0.7952, 0.9683, 0.6892], ["O", 0.3402, 0.1892, 0.6451], ["O", 0.4658, 0.9833, 0.6671], ["La", 0.9098, 0.7877, 0.6994], ["La", 0.2095, 0.1487, 0.7828], ["O", 0.1788, 0.325, 0.6497], ["O", 0.9037, 0.3772, 0.7045], ["Al", 0.5152, 0.1076, 0.7186], ["Al", 0.5796, 0.0302, 0.615], ["H", 0.5305, 0.4594, 0.2575], ["H", 0.3571, 0.9008, 0.2209], ["H", 0.5239, 0.8318, 0.2599], ["H", 0.8923, 0.7696, 0.1817], ["H", 0.7012, 0.1218, 0.9243], ["H", 0.6454, 0.7748, 0.8989], ["H", 0.2098, 0.1814, 0.8996], ["H", 0.2282, 0.7733, 0.892]]}, "structure_after_r2scan": {"lattice_angstrom": [[11.0, 0.0, 0.0], [-5.5, 9.526, 0.0], [0.0, 0.0, 26.301]], "sites_fractional": [["Mo", 0.1702, 0.6527, 0.0531], ["S", 0.8381, 0.3202, 0.994], ["S", 0.8373, 0.32, 0.1122], ["Mo", 0.3373, 0.9861, 0.0531], ["S", 0.0051, 0.6529, 0.9931], ["S", 0.004, 0.6533, 0.1124], ["Mo", 0.17, 0.1521, 0.0526], ["S", 0.8364, 0.8189, 0.9928], ["S", 0.8369, 0.8198, 0.111], ["Mo", 0.337, 0.4857, 0.0538], ["S", 0.0037, 0.153, 0.9932], ["S", 0.0037, 0.1522, 0.112], ["Mo", 0.5036, 0.8182, 0.0531], ["S", 0.1712, 0.4863, 0.9937], ["S", 0.1699, 0.4859, 0.1128], ["Mo", 0.5036, 0.3186, 0.053], ["S", 0.1709, 0.9856, 0.9932], ["S", 0.1695, 0.9852, 0.112], ["Mo", 0.6693, 0.6522, 0.0524], ["S", 0.3377, 0.3202, 0.9936], ["S", 0.3366, 0.3177, 0.1125], ["Mo", 0.8369, 0.9862, 0.0525], ["S", 0.5014, 0.6508, 0.9938], ["S", 0.5043, 0.6524, 0.1128], ["Mo", 0.6701, 0.1522, 0.0531], ["S", 0.3374, 0.8193, 0.9939], ["S", 0.3372, 0.8193, 0.1125], ["Mo", 0.8383, 0.4875, 0.0528], ["S", 0.5036, 0.1522, 0.9936], ["S", 0.5039, 0.1525, 0.1125], ["Mo", 0.0037, 0.8185, 0.0523], ["S", 0.6699, 0.4855, 0.993], ["S", 0.6705, 0.486, 0.1118], ["Mo", 0.0043, 0.3195, 0.053], ["S", 0.669, 0.9842, 0.9939], ["S", 0.6706, 0.9857, 0.1124], ["Al", 0.6221, 0.7912, 0.3342], ["O", 0.8209, 0.5501, 0.6587], ["O", 0.678, 0.1454, 0.8968], ["O", 0.8486, 0.3317, 0.8065], ["Al", 0.9345, 0.4682, 0.764], ["O", 0.2917, 0.7589, 0.876], ["La", 0.7589, 0.3943, 0.8723], ["O", 0.5032, 0.9608, 0.4639], ["O", 0.9941, 0.8375, 0.4094], ["Al", 0.1546, 0.3058, 0.4973], ["O", 0.1495, 0.1428, 0.4857], ["La", 0.1111, 0.5595, 0.6586], ["O", 0.4927, 0.0528, 0.562], ["O", 0.0875, 0.4365, 0.3375], ["O", 0.6842, 0.7098, 0.7379], ["La", 0.8355, 0.6154, 0.5748], ["O", 0.7057, 0.9204, 0.799], ["O", 0.2731, 0.688, 0.5181], ["La", 0.6795, 0.95, 0.515], ["O", 0.8662, 0.0746, 0.5788], ["Al", 0.3684, 0.6057, 0.5423], ["Al", 0.8333, 0.0677, 0.3934], ["O", 0.3716, 0.808, 0.7724], ["O", 0.5986, 0.2873, 0.6942], ["O", 0.4637, 0.6589, 0.3643], ["O", 0.3863, 0.9001, 0.2533], ["O", 0.4125, 0.1835, 0.3547], ["La", 0.9491, 0.7659, 0.2887], ["La", 0.8532, 0.1548, 0.7468], ["Al", 0.7428, 0.6014, 0.3772], ["Al", 0.0379, 0.5658, 0.3471], ["Al", 0.7805, 0.3651, 0.6519], ["O", 0.1178, 0.5482, 0.7669], ["O", 0.3032, 0.5573, 0.8231], ["O", 0.6228, 0.3427, 0.5951], ["O", 0.3457, 0.0501, 0.7484], ["O", 0.1124, 0.6371, 0.4062], ["O", 0.2211, 0.9314, 0.5352], ["O", 0.7391, 0.6551, 0.4403], ["O", 0.9294, 0.8523, 0.7999], ["O", 0.1115, 0.0539, 0.5941], ["O", 0.3656, 0.388, 0.7754], ["O", 0.3246, 0.4363, 0.5167], ["Al", 0.3443, 0.4807, 0.654], ["O", 0.558, 0.778, 0.8967], ["La", 0.1857, 0.0696, 0.3899], ["O", 0.0943, 0.2786, 0.7653], ["O", 0.476, 0.1971, 0.4865], ["La", 0.4342, 0.4786, 0.8652], ["O", 0.8748, 0.5675, 0.35], ["Al", 0.7459, 0.7873, 0.8], ["O", 0.5794, 0.4484, 0.3819], ["O", 0.9204, 0.4174, 0.6013], ["O", 0.9321, 0.8588, 0.5149], ["Al", 0.4397, 0.3504, 0.3412], ["O", 0.7441, 0.7297, 0.3355], ["O", 0.1453, 0.791, 0.805], ["La", 0.2503, 0.9551, 0.6304], ["O", 0.6104, 0.8924, 0.6086], ["Al", 0.088, 0.7647, 0.4377], ["Al", 0.8661, 0.8283, 0.4534], ["O", 0.5434, 0.7649, 0.272], ["La", 0.5469, 0.8126, 0.7125], ["O", 0.0911, 0.7137, 0.5977], ["O", 0.2333, 0.2281, 0.8697], ["O", 0.0157, 0.6631, 0.4938], ["Al", 0.615, 0.2559, 0.5354], ["Al", 0.2355, 0.6744, 0.8144], ["O", 0.7135, 0.4324, 0.5048], ["Al", 0.5099, 0.33, 0.6442], ["O", 0.1273, 0.3738, 0.439], ["Al", 0.7903, 0.9386, 0.6236], ["O", 0.1688, 0.9401, 0.314], ["La", 0.5561, 0.0951, 0.3865], ["O", 0.0959, 0.0392, 0.6973], ["O", 0.8397, 0.6801, 0.2179], ["O", 0.6128, 0.0705, 0.7577], ["O", 0.2564, 0.9185, 0.4428], ["O", 0.1371, 0.683, 0.2983], ["O", 0.5595, 0.3585, 0.836], ["O", 0.5232, 0.7009, 0.5041], ["O", 0.6868, 0.9638, 0.3545], ["O", 0.6516, 0.6346, 0.8345], ["O", 0.2788, 0.3453, 0.3548], ["Al", 0.2532, 0.8644, 0.7516], ["La", 0.6046, 0.4708, 0.7562], ["Al", 0.8796, 0.2446, 0.5778], ["O", 0.024, 0.318, 0.5311], ["Al", 0.2752, 0.8625, 0.3065], ["Al", 0.0932, 0.0058, 0.5313], ["La", 0.5324, 0.4588, 0.4722], ["O", 0.4618, 0.4372, 0.2813], ["O", 0.3861, 0.8766, 0.3566], ["O", 0.4998, 0.4763, 0.6606], ["Al", 0.2392, 0.4557, 0.7656], ["O", 0.3235, 0.5635, 0.709], ["Al", 0.9656, 0.7182, 0.8201], ["O", 0.738, 0.1858, 0.6326], ["Al", 0.164, 0.1654, 0.6473], ["Al", 0.1553, 0.741, 0.5367], ["O", 0.3395, 0.595, 0.6078], ["La", 0.5403, 0.9426, 0.845], ["Al", 0.3866, 0.0121, 0.498], ["O", 0.8726, 0.5881, 0.7708], ["O", 0.7512, 0.2131, 0.5268], ["O", 0.8199, 0.796, 0.6183], ["La", 0.3635, 0.7318, 0.4297], ["La", 0.323, 0.5589, 0.2975], ["O", 0.7999, 0.2036, 0.4124], ["La", 0.9208, 0.3972, 0.4721], ["O", 0.1547, 0.7874, 0.6967], ["O", 0.9289, 0.623, 0.8755], ["O", 0.0051, 0.1382, 0.3697], ["O", 0.8121, 0.9511, 0.443], ["Al", 0.1138, 0.3206, 0.3763], ["O", 0.7918, 0.9665, 0.6892], ["O", 0.3407, 0.1936, 0.6455], ["O", 0.4672, 0.9891, 0.6685], ["La", 0.9083, 0.7885, 0.6987], ["La", 0.1981, 0.1459, 0.7821], ["O", 0.1776, 0.3284, 0.6491], ["O", 0.8998, 0.3819, 0.7042], ["Al", 0.5123, 0.1122, 0.72], ["Al", 0.581, 0.0352, 0.6162], ["H", 0.5498, 0.4839, 0.2635], ["H", 0.3598, 0.9132, 0.2199], ["H", 0.5198, 0.8352, 0.2605], ["H", 0.8001, 0.6791, 0.1852], ["H", 0.7466, 0.1313, 0.9144], ["H", 0.6409, 0.7714, 0.8912], ["H", 0.158, 0.1976, 0.8941], ["H", 0.2261, 0.7869, 0.8873]]}, "definitions": "The barrier for holes is the channel's valence edge less the insulator's, and that for electrons is the insulator's conduction edge less the channel's. By our own rule, the glass's valence edge passes over one filled level for every 20 anions, which in oxides usually puts it 0.2 to 0.7 eV under the highest, and with nitrogen can put it further. Its conduction edge passes over up to as many empty levels that are spread over fewer than ten atoms.", "run_times": ["r²SCAN and HSE06 on the channel in our DFT code, 2 runs (3 to 12 atoms): 8 to 30 s each on 16 vCPUs (AMD EPYC, Intel Xeon).", "melt, quench and vibrations of the glass with PET-MAD, 6 runs (105 atoms): 1,071 to 1,302 s each on 4 vCPUs (Intel Xeon).", "r²SCAN relaxation of the glass in our DFT code, 6 runs (105 atoms): 210 to 512 s each on 16 vCPUs (AMD EPYC, Intel Xeon).", "levels of the glass in our DFT code, once with HSE06 and twice with dielectric-dependent PBE0, 6 runs (105 atoms): 208 to 375 s each on 16 vCPUs (AMD EPYC).", "melt and quench of the film with PET-MAD, 16 runs (132 atoms): 715 to 2,757 s each on 4 vCPUs (AMD EPYC, Intel Xeon).", "relaxation of the sheet on the film with PET-MAD and D3, 16 runs (168 atoms): 293 to 1,116 s each on 4 vCPUs (AMD EPYC, Intel Xeon).", "r²SCAN+rVV10 relaxation of the stack in our DFT code, 16 runs (168 atoms): 71 to 252 s each on 16 vCPUs (AMD EPYC, Intel Xeon)."]}